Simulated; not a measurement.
{"formula": "Sc5Mg4Co2", "space_group": "Pbam", "property": "plasma frequency and Fermi velocity", "method": {"name": "r²SCAN", "program": "The DFT code and BoltzTraP2 26.3.1", "known_error": "In our tests on 28 metals, its plasma frequencies missed the measured ones by 13% in the median and were mostly too high, most of all in the magnets Fe and FeSn, at 1.7 and 2.6 times the measured."}, "notes": ["BoltzTraP2 interpolated the bands from 3942 irreducible k-points. The sums over the Fermi surface are at 300 K, without spin–orbit coupling. The plasma frequency is Drude's, unscreened. All electrons are taken to have one mean free path λ, which isn't calculated. Correlations that make electrons heavier are left out.", "These are the figures of the magnetic order that is given, and can change much with that order.", "The remaining notes are on the crystal's structure and ground state.", "r²SCAN puts the magnetic metals Cr, Fe and Co too low in energy beside many of their compounds, so one that has been made can seem unstable, most of all where that element is among its competing phases.", "r²SCAN can give a metal moments that are too large, or that the real one lacks, and can choose the wrong order."], "structure": {"cell": {"a": 7.676, "b": 17.889, "c": 3.287}, "sites": [["Sc", "2a", 0, 0, 0], ["Sc", "4g", 0.1485, 0.4007, 0], ["Sc", "4g", 0.2034, 0.719, 0], ["Mg", "4h", 0.0292, 0.848, 0.5], ["Mg", "4h", 0.1794, 0.5615, 0.5], ["Co", "4h", 0.0744, 0.297, 0.5]], "relaxed_in": "r²SCAN", "starting_structure": "a calculated one from the Alexandria database"}, "values": {"plasma_frequency_eV": 1.81, "rms_fermi_velocity_1e5_m_per_s": 1.83, "resistivity_times_mean_free_path_1e-16_ohm_m2": 31.3, "lowest_plasma_frequency_eV": 0.95, "highest_plasma_frequency_eV": 2.38, "resistivity_times_mean_free_path_along_best_axis_1e-16_ohm_m2": 19.9, "resistivity_times_mean_free_path_along_worst_axis_1e-16_ohm_m2": 78.3}, "ground_state": {"method": "r²SCAN", "program": "dft", "energy_above_hull_meV_per_atom": 83, "magnetic_order": "antiferromagnetic"}, "notes_on_the_results": {"notes": ["The plasma frequency is 2.38 eV along c, 1.79 along a and 0.95 along b, with a root mean square of 1.81. On their own k-mesh, these sums have 0.77 states per eV and atom at the Fermi level.", "The resistivity times λ is 19.9 × 10⁻¹⁶ Ω m² along c, 30.5 along a and 78.3 along b, with a harmonic mean of 31.3."]}, "run_times": {"this_property": ["r²SCAN single point with band energies, 23 runs (22 atoms, 200 k-points, spin-polarised): from 2.0 min (bands at 45 k-points) to 12 min (bands at 320 k-points) on 16 vCPUs, summing to 2.6 h.", "BoltzTraP2, band interpolation and Boltzmann transport, 5 runs (22 atoms, 28 bands): from 4 s (96 irreducible k-points) to 17 s (1,476 irreducible k-points) on 4 vCPUs (AMD EPYC), summing to 37 s.", "BoltzTraP2, band interpolation and Boltzmann transport (22 atoms, 28 bands, 3,942 irreducible k-points): 58 s on 32 vCPUs (AMD EPYC).", "Together these used 43 vCPU-hours."]}}